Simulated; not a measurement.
{"formula": "Mg3Ga13", "space_group": "Amm2", "property": "relaxed structure and formation energy", "method": {"name": "r²SCAN", "program": "dft", "known_error": "On alloys and other crystals with few anions or none in our tests, it missed measured formation enthalpies by 0.05 eV per atom and volumes by 1.5% on average. Its competing phases and elements may have used any of our builds. Put on one zero, their energies agreed within 0.13 meV per atom in nine of ten, but about one magnetic run in fifty ended in another state."}, "notes": ["A learned potential took the relaxation's first steps, and DFT finished it. No distortion of lower symmetry was looked for, except any that an order of spins or orbitals brings, so the crystal may be unstable against one.", "The hull is built from a list of measured and predicted phases of these elements, in the same method. Most of those were relaxed by a learned potential and then loosely by DFT, which in a few left the potential's cell as it was.", "The states at the Fermi level are averaged over about 0.1 eV.", "A label such as Mg1 counts that element's sites, in the structure's order.", "The formation energy is relative to hcp Mg and α-Ga.", "Our list of phases has no other structure of this formula, so none was compared."], "structure": {"cell": {"a": 8.226, "b": 8.256, "c": 8.476}, "sites": [["Mg", "2a", 0, 0, 0], ["Mg", "4c", 0.2684, 0, 0.2639], ["Ga", "2a", 0, 0, 0.493], ["Ga", "2b", 0.5, 0, 0.5269], ["Ga", "2b", 0.5, 0, 1.0048], ["Ga", "4c", 0.2351, 0, 0.749], ["Ga", "4d", 0, 0.2452, 0.2515], ["Ga", "4e", 0.5, 0.2339, 0.771], ["Ga", "8f", 0.252, 0.2514, 0.5104]], "relaxed_in": "r²SCAN", "before_relaxation": {"source": "a calculated one from the Alexandria database", "space_group": "Amm2", "cell": {"a": 7.712, "b": 8.532, "c": 9.184}, "sites": [["Mg", "2a", 0, 0, 0], ["Mg", "4c", 0.2786, 0, 0.2566], ["Ga", "2a", 0, 0, 0.485], ["Ga", "2b", 0.5, 0, 0.5164], ["Ga", "2b", 0.5, 0, 0.9929], ["Ga", "4c", 0.2305, 0, 0.7447], ["Ga", "4d", 0, 0.2422, 0.2547], ["Ga", "4e", 0.5, 0.2217, 0.7617], ["Ga", "8f", 0.2523, 0.2477, 0.511]]}}, "values": {"formation_energy_eV_per_atom": 0.02, "energy_above_hull_meV_per_atom": 110, "cohesive_energy_eV_per_atom": 2.61, "band_gap_eV": 0.0, "states_at_fermi_level_per_eV_per_atom": 0.38, "unenhanced_sommerfeld_coefficient_mJ_per_K2_per_mol_of_atoms": 0.88, "density_g_per_cm3": 5.65, "volume_Å3_per_atom": 17.99, "magnetic_order": "none", "dimensions_of_bonding": 3, "is_polar": true, "nearest_neighbours_Å": {"Ga–Ga": 2.77, "Mg–Ga": 2.87}, "neighbours": {"Mg1": "10 Ga at 2.87 to 2.98 Å and 2 Mg at 3.14 Å [cuboctahedron]", "Mg2": "11 Ga at 2.91 to 3.00 Å and 1 Mg at 3.14 Å [cuboctahedron]", "Ga1, Ga2 and Ga6": "10 Ga at 2.77 to 3.15 Å and 2 Mg at 2.91 to 2.94 Å [cuboctahedron]", "Ga3": "10 Ga at 2.77 to 3.15 Å and 2 Mg at 2.91 Å [cuboctahedron]", "Ga4": "11 Ga at 2.86 to 3.07 Å and 1 Mg at 2.87 Å [cuboctahedron]", "Ga5": "8 Ga at 2.86 to 3.04 Å and 4 Mg (1 at 2.94, 1 at 2.98 and 2 at 3.00 Å) [cuboctahedron]", "Ga7": "9 Ga at 2.88 to 3.02 Å and 3 Mg (1 at 2.92, 1 at 2.95 and 1 at 2.97 Å) [cuboctahedron]"}, "lowest_mixture_of_other_formulas": [{"formula": "Mg2Ga5", "space_group": "I4/mmm", "share_of_atoms": 0.656, "formation_energy_eV_per_atom": -0.137, "structure_is_from": "the Materials Project"}, {"formula": "Ga", "share_of_atoms": 0.344}], "energy_above_that_mixture_meV_per_atom": 110}, "notes_on_the_results": {"notes": ["No moments survive from a start with parallel spins."]}, "run_times": {"relaxation_and_ground_state": ["The learned potential PET-MAD, first guess at the structure, which DFT may not use (16 atoms): 13 s on 4 vCPUs (Intel Xeon).", "r²SCAN single point, 2 runs (16 atoms): 16 s (32 k-points, spin-polarised) and 18 s (108 k-points, light settings) on 4 vCPUs (AMD EPYC).", "r²SCAN single point, 2 runs (16 atoms): 9 s (108 k-points, spin-polarised, light settings) and 13 s (288 k-points) on 16 vCPUs (AMD EPYC).", "r²SCAN relaxation, 2 runs (16 atoms): 26 s (144 k-points, 8 steps) and 72 s (288 k-points, 16 steps) on 16 vCPUs (AMD EPYC).", "r²SCAN single point with band energies (16 atoms, 150 k-points, bands at 145 k-points): 23 s on 16 vCPUs (AMD EPYC).", "Together these used 41 vCPU-minutes."]}}